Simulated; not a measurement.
{"formula": "C13H15Cl2NO3Ru", "space_group": "P-1", "property": "refractive index and optical absorption", "method": {"name": "r²SCAN+rVV10 by independent particles, moved to HSE06's gap, without excitons, local fields, phonons or spin–orbit coupling", "program": "dft", "known_error": "In our tests on three crystals of molecules or rare-gas atoms the refractive index was 6 to 9% too high, partly because their relaxed cells are denser than the measured ones."}, "notes": ["If this gap lies between the filled and the empty d levels of Ru, excitations within that shell can absorb light far below it.", "The onsets rest on HSE06's gap, which is too narrow in such crystals, and leave out excitons, which lower a real edge and so take back much of that error, or reverse it. In our two tests, that gap lay 0.3 and 0.4 eV above the measured edge of absorption.", "Coordinates of k are in the reciprocal axes of the conventional cell.", "The remaining notes are on the crystal's structure and ground state.", "In a crystal of molecules, the gap in r²SCAN+rVV10 was typically 35 to 45% narrower than by G₀W₀ in our tests."], "values": {"refractive_index_at_long_wavelengths": 1.8, "electronic_permittivity": 3.25, "refractive_index_at_589_nm": 1.85, "refractive_index_at_589_nm_by_polarisation": {"at 36° from b": 1.76, "at 34° from a": 1.86, "at 37° from c": 1.93}, "birefringence_at_long_wavelengths": 0.15, "birefringence_at_589_nm": 0.17, "abbe_number": 23, "onset_of_direct_absorption_at_1_per_μm_eV": 3.99, "onset_above_band_gap_eV": 0.07, "onset_of_direct_absorption_at_10_per_μm_eV": 4.13, "direct_absorption_at_589_nm_per_μm": 0, "efficiency_of_an_ideal_solar_cell_0.5_μm_thick_by_direct_absorption_percent": 0.0}, "structure": {"cell": {"a": 7.943, "b": 8.362, "c": 11.314, "alpha": 84.5, "beta": 80.72, "gamma": 76.08}, "sites": [["N", "2i", 0.2216, 0.0315, 0.1288], ["H", "2i", -0.0226, 0.2078, 0.2876], ["H", "2i", 0.0336, 0.3374, 0.4605], ["H", "2i", 0.0958, 0.1043, 0.7196], ["H", "2i", 0.1197, 0.4958, 0.0444], ["H", "2i", 0.1223, 0.2596, 0.8881], ["H", "2i", 0.1, 0.0867, 0.1063], ["H", "2i", 0.1746, 0.8093, 0.3845], ["H", "2i", 0.2661, 0.6393, 0.8153], ["H", "2i", 0.2526, 0.4783, 0.647], ["H", "2i", 0.3136, 0.0545, 0.059], ["H", "2i", 0.3432, 0.4495, 0.8267], ["H", "2i", 0.381, 0.4117, 0.1471], ["H", "2i", 0.4074, 0.572, 0.3185], ["H", "2i", 0.4177, 0.8766, 0.6203], ["H", "2i", 0.4726, 1.0029, 0.7972], ["Ru", "2i", 0.2327, 0.7707, 0.1254], ["C", "2i", 0.0023, 0.7841, 0.2577], ["C", "2i", 0.0127, 0.3045, 0.8384], ["C", "2i", 0.1233, 0.5564, 0.1241], ["C", "2i", 0.1095, 0.1867, 0.3092], ["C", "2i", 0.141, 0.2588, 0.4066], ["C", "2i", 0.1538, 0.7353, 0.317], ["C", "2i", 0.2498, 0.0953, 0.235], ["C", "2i", 0.2724, 0.5087, 0.1822], ["C", "2i", 0.2875, 0.5987, 0.2792], ["C", "2i", 0.312, 0.2371, 0.4312], ["C", "2i", 0.354, 0.3202, 0.5289], ["C", "2i", 0.4203, 0.0692, 0.2611], ["C", "2i", 0.4505, 0.1394, 0.3589], ["O", "2i", 0.2183, 0.4321, 0.5787], ["O", "2i", 0.2909, 0.5387, 0.7724], ["O", "2i", 0.4989, 0.2897, 0.5599], ["Cl", "2i", 0.1915, 0.8568, 0.9176], ["Cl", "2i", 0.4564, 0.2487, 0.9434]], "relaxed_in": "r²SCAN+rVV10", "starting_structure": "a measured one from the Crystallography Open Database"}, "ground_state": {"method": "r²SCAN+rVV10", "program": "dft", "energy_above_hull_meV_per_atom": 167, "magnetic_order": "none"}, "notes_on_the_results": {"notes": ["Every transition is moved up by 1.09 eV, which makes the least direct gap 3.99 eV, as in HSE06. The band gap in HSE06 is 3.92 eV, and without phonons nothing is absorbed between the two.", "The transition across r²SCAN+rVV10's least direct gap, at a point near k = (0.04, 0.4, −0.02), is weak: its Kane energy 2|p|²/m is 0.05 eV, as a mean over polarisations. The first transition at that point whose mean Kane energy is 1 eV or more lies 1.65 eV higher.", "The polarisations' onsets lie close together: their spread, from where one reaches 1 per μm to where all do, is 0.06 eV.", "Up to 11 eV, the mean ε₂, smoothed by 0.1 eV, has 6 peaks, of which the lowest in energy and the most prominent are 1.2 at 4.2 eV, 3.3 at 5.8 eV, 4.4 at 6.9 eV and 2.9 at 8.4 eV.", "The remaining notes are on the crystal's structure and ground state.", "Its volume ends 7% smaller than in the measured structure from which it began. The calculation leaves out thermal and zero-point expansion."]}, "run_times": {"this_property": ["HSE06 single point with band energies (70 atoms, 12 k-points, bands at 8 k-points): 47 s on 32 vCPUs (Intel Xeon).", "r²SCAN+rVV10 single point with independent-particle optics (70 atoms, 32 k-points, 8-point k-mesh for the optics, 302 bands, k·p interpolation between the k-points): 74 s on 16 vCPUs (Intel Xeon).", "r²SCAN+rVV10 single point with independent-particle optics (70 atoms, 32 k-points, 1 k-point for the optics, 109 empty bands): 1.7 min on 16 vCPUs (Intel Xeon).", "Together these used 71 vCPU-minutes."]}}